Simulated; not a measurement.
{"formula": "KAgO", "space_group": "I4/mmm", "property": "point defect", "of": {"defect": "Ag on K's site"}, "method": {"name": "r²SCAN supercell at one k-point, searched from several starting structures in PBEsol, relaxed in VASP, given its energies by single points in our DFT code, corrected for its size, and set against HSE06's band edges", "program": "VASP 6.6.1 for the supercells' structures, with our DFT code for their energies, our DFT code for the band edges and the permittivity, and pydefect 0.10.1 for the correction", "known_error": "This sort of defect wasn't checked systematically, but donors' levels deeper than 0.1 eV were 0.4 eV from measured ones on average, and anion vacancies' 0.6 eV; formation energies were 0.5 eV off for Schottky and Frenkel pairs, nearly all in halides, and a like calculation of neutral oxygen vacancies was 0.8 eV off. All those tests but the oxygen vacancies' had VASP's energies for the supercells, and not our DFT code's. The cells weren't relaxed again in our DFT code, which would usually change the energies only slightly."}, "notes": ["Charges from +2 to −2 were calculated, in a supercell of 48 atoms whose images lie 10.9 Å apart. There, at one mean-value k-point, away from Γ, VASP relaxed 19 defect structures with PBEsol, and then, with r²SCAN, the best at each charge that the defect held. A relaxation stops, often at its first step in the second functional, once it is predicted to gain under 4 meV more in the first or 8 meV in the second, and that gain is counted. One that runs out of steps may have up to 50 meV left. The size correction (after Kumagai and Oba) uses a static permittivity of 5.0 to 6.3 by axis.", "Where Ag has a partly filled d or f shell, its levels are less sure, since r²SCAN misplaces such a shell.", "O₂ is taken as no richer than at 1000 K and 1 bar, and all else is at 0 K.", "An electron that might trap itself beside it wasn't sought. Only the nearest neighbours are listed, so longer bonds may be left out. HSE06 often makes so wide a gap too narrow, by a few tenths of an eV or, in the widest, by over 2 eV, so levels may lie further from one edge or both than is given, and one just inside the true gap may be missed. The edges' error also passes into the formation energies of charged states, and of those with a shallow or localised carrier.", "The remaining notes are on the crystal's structure and ground state.", "r²SCAN puts Cu's and Ag's filled d levels too high, so such a compound's gap is typically 0.8 to 1.5 eV too narrow, and can close."], "caution": "Some of these results are doubtful; see the notes after them.", "structure": {"cell": {"a": 9.837, "c": 5.447}, "sites": [["K", "8i", 0.3213, 0, 0], ["Ag", "8h", 0.3513, 0.3513, 0], ["O", "8j", 0.2049, 0.5, 0]], "relaxed_in": "r²SCAN", "starting_structure": "a measured one from the Crystallography Open Database"}, "values": {"host_band_gap_eV": 2.94, "stable_charges": [0], "transition_levels": [], "formation_energy_with_fermi_level_at_valence_band_top_eV": {"0": 1.05, "-1": 4.1, "-2": 7.07}, "formation_energy_with_fermi_level_in_mid_gap_eV": 1.05, "growth_for_these_energies": {"favours_the_defect": "most", "chemical_potentials_from_elements_at_0_K_eV": {"Ag": 0.0, "K": -1.56}, "in_equilibrium_with": ["elemental Ag", "O₂ gas at 1000 K and 1 bar"]}, "opposite_growth": {"chemical_potentials_from_elements_at_0_K_eV": {"Ag": 0.0, "K": -1.11}, "in_equilibrium_with": ["solid K₃AgO₂ from the Materials Project"], "adds_to_formation_energy_eV": 0.45}}, "ground_state": {"method": "r²SCAN", "program": "our DFT code", "energy_above_hull_meV_per_atom": 0, "magnetic_order": "none"}, "notes_on_the_results": {"notes": ["Aligned by the mean electrostatic potential, HSE06's valence-band top lies 0.75 eV below r²SCAN's, and its conduction-band bottom 0.31 eV above r²SCAN's, whose gap is 1.88 eV with the supercell's settings. Unless it is said below, a deep level stays put while those edges move, so its depth changes by that edge's shift.", "The formation energies and levels are from single points in our DFT code with r²SCAN, at the same k-point, on the structures that VASP relaxed: the perfect cell's and the defect's at charges of +2, 0, −1 and −2. The elements' energies are our DFT code's too, as the chemical potentials are. The structures, the spins and the orbitals that decide which states count are VASP's. So are r²SCAN's own gap and band edges above.", "The defect is neutral at every Fermi level, with no level in the gap. No negative state was found to be stable in the gap (though the crossing (0/−1) lies only 0.11 eV inside the conduction band).", "At a charge of 0, it has 2 O at 2.17 Å, where K had 4 O at 2.67 to 2.74 Å (of which 2 O are now 2.93 Å away).", "At a charge of −2 it or the atoms near it can rearrange, but the best such structure that was found misses being stable by 0.14 eV where it comes nearest: it has 3 K at 3.17 to 3.48 Å, 8 Ag at 3.18 to 3.61 Å and 2 O at 3.76 Å, where K had 4 O at 2.67 to 2.74 Å (of which 2 O are now 5.07 Å away), and lies 2.7 Å off the site.", "With the Fermi level at the valence-band top, the formation energy is 4.06 eV at a charge of +2. By these runs that charge is never stable, and in a larger cell the defect may not keep it."]}, "run_times": {"this_property": ["Our DFT code, r²SCAN single point (12 atoms, 45 k-points): 5 s on 4 vCPUs (Intel Xeon).", "Our DFT code, HSE06 single point with band energies (12 atoms, 45 k-points, bands at 2 k-points): 47 s on 16 vCPUs (Intel Xeon).", "Our DFT code, r²SCAN single point with band energies (12 atoms, 81 k-points, bands at 4 k-points): 7 s on 4 vCPUs (Intel Xeon).", "Our DFT code, r²SCAN DFPT Γ-point phonons, permittivity and Born charges with their ground state (12 atoms, 81 k-points, further k-points of its own for the field's response): 36 s on 16 vCPUs (AMD EPYC).", "pydefect, finite-size charge corrections, 18 runs: 1 to 3 s each on 4 vCPUs, summing to 37 s.", "Our DFT code, r²SCAN single point, 5 runs (48 atoms, 1 k-point): from 23 s to 50 s (spin-polarised, charged cell) on 4 vCPUs (Intel Xeon), summing to 2.6 min.", "Its runs, timed or not, include those on the perfect crystal, and any on an element, but not those behind its hull of competing phases."]}}